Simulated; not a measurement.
{"title": "A matched pair for the selective deposition of Ru: Ru(EtCp)₂, with thiophene as the inhibitor, on Ru(0001) and on SiOCH", "precursor": "Ru(EtCp)₂ [bis(ethylcyclopentadienyl)ruthenium]", "inhibitor": "thiophene", "series": ["Selective deposition: Ru(EtCp)₂ [bis(ethylcyclopentadienyl)ruthenium], after each inhibitor, on two surfaces. The first is bare Ru(0001), and the second is methylated amorphous SiO₂ (a model of SiOCH), with 2.8 Si–CH₃ and 1.4 OH per nm²"], "method": "Plane-wave PAW DFT, on periodic slabs. Learned potentials quenched any glass and proposed the poses and paths, and r²SCAN+rVV10 refined the lowest, so it gives the structures, bond lengths and charges. The other functionals' energies are single points on those structures, with hybrids only where the slab has a gap. A lower pose or path may exist, and only a few sorts of first reaction were searched. On a layer those were up to three sorts at what is left of the surface, and one attack on the inhibitor.", "known_errors": "Such calculations failed our test of whether they predict a measured selectivity. A kinetic rule, which we fixed beforehand, turned their energies into a call of growth on one surface, on the other, or with no selectivity. It was right for 22 of 50 published cases (44%), where always saying “no selectivity” is right for 25. Of the 25 selective cases it got 6 and had 3 backwards, and it called 9 of the other 25 selective. Where all the functionals agreed it was right for 19 of 38. On 24 further cases it got 11, as does that same guess. This tests the slabs, the energies and that rule together, and says nothing of any one energy's accuracy. The simpler comparisons of rates that are given here weren't tested themselves, and neither they nor the methods' agreement should be read as a forecast of whether or where a film grows. Each surface is one small, ideal patch, which is taken to stay as it is. A rate is that of the most reactive site that was found, however scarce, so a face with few such sites can seem as reactive as one with many. Steps, grain boundaries, dirt, later reactions, the precursor's decomposition in the gas and the growth of nuclei are left out, so a ratio of first steps' rates isn't a film's selectivity. This method's transition states missed our check against measurements: r²SCAN+rVV10 put 18 of 19, mostly of small molecules on silicon and metals, lower against the gas than experiments do, and was off by 0.38 eV on average (76% of their mean size, or 3.7 decades in a rate at 250 °C), and rev-vdW-DF2 by 0.30 eV (59%). A second check judged r²SCAN+rVV10's mean errors by pass marks that we fixed beforehand. Its measurements are mostly of small molecules, and its desorptions mostly of weakly bound ones, near 200 K. The 55 free-energy barriers to desorption from metals were 22% off, mostly too high, which passes, but is no better than guessing one value for all (rev-vdW-DF2 was 30% off, mostly too low, and misses). Without Au and Ag r²SCAN+rVV10's error is 32%, which would miss. The 31 on bare oxides and graphite were 18% off, which passes (rev-vdW-DF2 was 29% off, and misses). The 20 prefactors of desorption were 1.5 decades off, mostly too high, which only just passes, but is no better than guessing one value for all. The 16 free-energy barriers to a first reaction on metals were 26% off, mostly too low, which misses (rev-vdW-DF2 was 26% off, mostly too low, and misses). The 14 free-energy barriers to a layer's decomposition on metals were 51% off, mostly too high, which misses, and is no better than guessing one value for all (rev-vdW-DF2 was 50% off, and misses). The worst was four times too high, in a perfect layer that left its fragments no free site, and 3 more layers gave no value. The 10 chances that a precursor reacts at a collision were 4.2 decades off, too high in 8, which misses, and is no better than guessing one value for all (rev-vdW-DF2 was 4.0 decades off, too high in 8, and misses). About half of those references are our estimates from the dose that saturates a face, whereas the calculation is for its best site. The 12 chances that H₂ or CH₄ reacts at a collision with a metal were 1.6 decades off, too high in 12, which passes (rev-vdW-DF2 was 1.0 decades off, too high in 10, and passes). The 43 full layers' densities were 27% off, which misses. On metals the outcome was right for 42 of 43 molecules that react on heating, and 18 of 27 that leave whole, which misses. Another 5 of its slowest cases hadn't ended. No rate was checked for a precursor of Mo, Ru or Hf, on a native oxide, or for any precursor on a layer. The SiOCH slab may not be in its lowest form. ", "definitions": "Energies are electronic ones, in eV, with no zero-point term. A binding energy, a top and a reaction energy count from the surface and the molecule apart, and are negative where they lie lower. A reaction's top is its highest saddle, or what stands in for one, and its products may lie higher still. Its barrier is that top above the whole molecule's bound state, as it's given. No barrier was searched between that state and the gas or a path's start, so the desorption barrier is taken as the binding's size. A reaction's values are those of the site where its path was followed, and its product may lie lower at another. A table of the fastest reaction's rates takes each method's own fastest at each temperature. But on a layer each reaction's way in from the gas was followed too, and gives the top where it's the harder step. A star marks what is bound to the surface, and ·H a molecule or ligand that has taken up a hydrogen.", "rates": {"about": "Rates are by transition-state theory, from each named method's energies on r²SCAN+rVV10's structures, with a value for each temperature. The spread is the range of the methods' logarithms. rev-vdW-DF2 and optB88-vdW are close kin, so their agreement shows little. Gases are ideal, with their translation, rigid rotation, symmetry number and spin. Calculated vibrations are r²SCAN+rVV10's harmonic ones, of the whole molecule and of the surface's light atoms that it engages. A small imaginary one counts as real, and any under 50 cm⁻¹ is raised to that. Estimated vibrations come from a rule of ours, which turns a gas's rigid motions into soft vibrations and is fitted to calculated ones, so their prefactors are only typical ones. On 919 calculated states, most of them outside that fit, it misses the free energy's thermal part by 12% on average (about 13-fold in a rate at 280 °C), and by far more with bulky ligands, so it's shifted to match a like calculated state where there is one. For a bulky precursor that is bonded or reacting on an insulator's layer, that shift instead comes from fits of ours to how tightly its structure is held, made on about 4,000 calculated states. With each face left out in turn, they miss those states' thermal part by 5% on average (about threefold in a rate at 250 °C). They're less sure in the most crowded states, and at a top that is no saddle. On a conductor's layer the same fits are used, and are less sure, since they were made on insulators. They're corrected there by half of their mean miss on the clean face, for that precursor or else for others. Every site is taken to cover 0.2 nm², to match the calculated one, to ignore its neighbours and to trap each molecule that strikes it while it's empty. Desorption follows from that by detailed balance. “At once” marks a constant over kT/h, about 10¹³ s⁻¹, where this theory fails and no spread is given. A reaction's rate is how fast an unreacted site is converted for good, if that were its only reaction. A product can fall back until its by-product leaves, or until a further step uses it up, which is assumed to take a second. Only the time that a site spends unreacted is counted, so a rate can exceed that step's. An H atom that splits off an arriving molecule on a metal is assumed not to return. The rate includes the wait for a molecule, so it can't exceed the collisions, and methods that all reach that limit may still differ on the barrier. Tunnelling, other conformers and a weakly bound molecule's free gliding are left out, so the spread isn't the whole error. These are single steps on an ideal face, and not rates of growth.", "celsius": [150, 250, 350], "pressures_Pa": {"precursor": 10, "inhibitor": 100}}, "surfaces": {"Ru(0001)": {"is": "bare Ru(0001)", "work_function_eV": {"r²SCAN+rVV10": 5.15}}, "SiOCH": {"is": "methylated amorphous SiO₂ (a model of SiOCH), with 2.8 Si–CH₃ and 1.4 OH per nm²", "note": "This is one patch of 1.5 nm² of one glass, whose sites differ from each other and from other patches'. It has strained small rings, and hollows about 5 Å deep. Its methyls are all on top, where a real low-k film also has them inside, and often pores.", "slab's_band_edges_from_the_vacuum_eV": {"r²SCAN+rVV10": {"highest_filled": -7.73, "lowest_empty": -1.43}, "HSE06-D3(BJ)": {"highest_filled": -8.57, "lowest_empty": -1.24}}}}, "precursor_on_the_clean_surfaces": {"Ru(0001)": {"cell": "1.01 nm², 64 atoms before the gas, 3×3 k-points and 510 eV", "doubts": ["Some of these results are doubtful; see the notes after them."], "whole_molecule": {"held_by": "3 bonds between its Ru and the face's Ru and 5 bonds between its C and the face's Ru", "shortest_distances_Å": {"its Ru to the face's Ru": 2.56, "its C to the face's Ru": 2.14}, "its_most_stretched_bond": "Ru–C, by 114%", "bader_charge_of_the_bound_molecule_e": -0.38, "binding_energy_eV": {"r²SCAN+rVV10": -3.15, "rev-vdW-DF2": -2.7, "optB88-vdW": -2.62, "spread": "0.53 eV (17%)"}, "vibrations": "calculated", "desorption": {"log10_prefactor_per_second_at_250_C": 18.1, "log10_rate_constant_per_second": {"r²SCAN+rVV10": [-20.3, -13.0, -8.0], "rev-vdW-DF2": [-15.0, -8.6, -4.3], "optB88-vdW": [-14.0, -7.9, -3.7], "spread": [6.3, 5.1, 4.3]}}}, "fastest_reaction_by_r²SCAN+rVV10_at_250_C": {"equation": "Ru(EtCp)₂ → C₁₄H₁₇Ru* + H*, by C–H scission", "doubts": ["Its top is the highest structure on the lowest way through all that DFT's search calculated, and may be no true saddle.", "Some of these results are doubtful; see the notes after them."], "sort": "scission of one of its C–H bonds", "lengths_at_its_top_Å": {"C–H, parting": 1.44}, "bader_charge_of_the_gas's_atoms_at_its_end_e": -0.59, "barrier_eV": {"r²SCAN+rVV10": 0.21, "rev-vdW-DF2": 0.18, "optB88-vdW": 0.22, "spread": "0.04 eV (19%)"}, "reaction_energy_eV": {"r²SCAN+rVV10": -3.94, "rev-vdW-DF2": -3.44, "optB88-vdW": -3.31, "spread": "0.63 eV (16%)"}, "vibrations": "calculated", "log10_prefactor_per_second_at_250_C": 13.0, "notes_on_the_results": {"doubts": ["An approximate top stands in for its transition state, so its rate is rough.", "On its path the molecule comes near its periodic image, so the values include that contact."]}}, "log10_rate_of_the_fastest_reaction_per_site_per_second": {"r²SCAN+rVV10": [4.2, 4.1, 4.1], "rev-vdW-DF2": [4.2, 4.1, 4.1], "optB88-vdW": [4.2, 4.1, 4.1], "spread": [0.0, 0.0, 0.0]}, "other_reactions": [{"equation": "Ru(EtCp)₂ → Ru(EtCp)* + EtCp*", "no_result": "DFT followed it, but its top, its product or its rate was unsound, so its values are left out. As calculated it wasn't clearly faster than those that are given, though it might be."}], "notes_on_the_results": {"doubts": ["The bound molecule comes within 2.3 Å of its periodic image, so its energy includes that contact.", "The bound molecule has a bond far longer than in the gas (Ru–C, by 114%), so it's only loosely called whole. Its binding, and the barriers that count from it, are those of a molecule that has already opened or partly come apart."]}}, "SiOCH": {"cell": "1.45 nm², 109 atoms before the gas, 1×1 k-points and 540 eV", "whole_molecule": {"held_by": "no bond or hydrogen bond, going by distances", "shortest_distances_Å": {"its C to the face's H": 2.1}, "bader_charge_of_the_bound_molecule_e": 0.03, "binding_energy_eV": {"r²SCAN+rVV10": -0.84, "rev-vdW-DF2": -0.77, "optB88-vdW": -1.1, "HSE06-D3(BJ)": -0.97, "ωB97M-V": -0.9, "spread": "0.33 eV (39%)"}, "vibrations": "calculated", "desorption": {"log10_prefactor_per_second_at_250_C": 17.3, "log10_rate_constant_per_second": {"r²SCAN+rVV10": [8.6, 10.3, 11.4], "rev-vdW-DF2": [9.3, 10.9, 11.9], "optB88-vdW": [5.5, 7.8, 9.3], "HSE06-D3(BJ)": [7.0, 9.0, 10.3], "ωB97M-V": [7.8, 9.6, 10.8], "spread": [3.8, 3.1, 2.6]}}}, "fastest_reaction_by_r²SCAN+rVV10_at_250_C": {"equation": "O–H* + Ru(EtCp)₂ → O–Ru(EtCp)* + EtCpH", "doubts": ["Some of these results are doubtful; see the notes after them."], "sort": "exchange of its EtCp with the face's O–H", "lengths_at_its_top_Å": {"O–H, parting": 1.24, "H–C, forming": 1.35, "Ru–O, forming": 2.17}, "barrier_eV": {"r²SCAN+rVV10": 2.02, "rev-vdW-DF2": 1.98, "optB88-vdW": 1.91, "HSE06-D3(BJ)": 2.21, "ωB97M-V": 2.35, "spread": "0.44 eV (22%)"}, "reaction_energy_with_the_by_product_in_the_gas_eV": {"r²SCAN+rVV10": 1.98, "rev-vdW-DF2": 1.89, "optB88-vdW": 1.57, "HSE06-D3(BJ)": 1.96, "ωB97M-V": 2.02, "spread": "0.45 eV (23%)"}, "desorption_barrier_of_the_by_product_eV": {"r²SCAN+rVV10": 1.73, "rev-vdW-DF2": 1.62, "optB88-vdW": 1.71, "HSE06-D3(BJ)": 1.57, "ωB97M-V": 1.57, "spread": "0.16 eV (9%)"}, "vibrations": "calculated", "log10_prefactor_per_second_at_250_C": 12.2, "notes_on_the_results": {"doubts": ["A stretch of its way has no located saddle, and a higher one may lie there."]}}, "log10_rate_of_the_fastest_reaction_per_site_per_second": {"r²SCAN+rVV10": [-18.6, -14.5, -11.5], "rev-vdW-DF2": [-17.8, -13.6, -10.9], "optB88-vdW": [-13.9, -10.6, -8.3], "HSE06-D3(BJ)": [-18.7, -14.3, -11.4], "ωB97M-V": [-19.5, -15.1, -12.5], "spread": [5.6, 4.5, 4.2]}}}, "inhibitor_on_the_clean_surfaces": {"Ru(0001)": {"cell": "1.01 nm², 64 atoms before the gas, 3×3 k-points and 510 eV", "whole_molecule": {"held_by": "1 bond between its S and the face's Ru and 4 bonds between its C and the face's Ru", "shortest_distances_Å": {"its S to the face's Ru": 2.34, "its C to the face's Ru": 2.13}, "its_most_stretched_bond": "C–S, by 6%", "bader_charge_of_the_bound_molecule_e": -0.36, "binding_energy_eV": {"r²SCAN+rVV10": -2.95, "rev-vdW-DF2": -2.62, "optB88-vdW": -2.44, "spread": "0.51 eV (17%)"}, "vibrations": "calculated", "desorption": {"log10_prefactor_per_second_at_250_C": 18.3, "log10_rate_constant_per_second": {"r²SCAN+rVV10": [-16.3, -9.6, -5.2], "rev-vdW-DF2": [-12.4, -6.5, -2.5], "optB88-vdW": [-10.2, -4.7, -1.0], "spread": [6.1, 4.9, 4.2]}}}, "fastest_reaction_by_r²SCAN+rVV10_at_250_C": {"equation": "thiophene → C₄H₄S*, with its ring open", "sort": "scission of its C–S bond", "lengths_at_its_top_Å": {"C–S, parting": 1.97}, "bader_charge_of_the_gas's_atoms_at_its_end_e": -0.8, "barrier_eV": {"r²SCAN+rVV10": 0.24, "rev-vdW-DF2": 0.21, "optB88-vdW": 0.25, "spread": "0.04 eV (17%)"}, "top_eV": {"r²SCAN+rVV10": -2.72, "rev-vdW-DF2": -2.42, "optB88-vdW": -2.19, "spread": "0.53 eV (19%)"}, "reaction_energy_eV": {"r²SCAN+rVV10": -4.03, "rev-vdW-DF2": -3.63, "optB88-vdW": -3.39, "spread": "0.64 eV (16%)"}, "vibrations": "calculated", "log10_prefactor_per_second_at_250_C": 13.5}, "log10_rate_of_the_fastest_reaction_per_site_per_second": {"r²SCAN+rVV10": [5.4, 5.4, 5.4], "rev-vdW-DF2": [5.4, 5.4, 5.4], "optB88-vdW": [5.4, 5.4, 5.4], "spread": [0.0, 0.0, 0.0]}, "other_reactions": [{"equation": "thiophene → C₄H₃S* + H*, by C–H scission", "r²SCAN+rVV10": {"top_eV": -2.13, "reaction_energy_eV": -2.74}}]}, "SiOCH": {"cell": "1.45 nm², 109 atoms before the gas, 1×1 k-points and 540 eV", "whole_molecule": {"held_by": "no bond or hydrogen bond, going by distances", "shortest_distances_Å": {"its C to the face's H": 2.64}, "bader_charge_of_the_bound_molecule_e": 0.03, "binding_energy_eV": {"r²SCAN+rVV10": -0.56, "rev-vdW-DF2": -0.51, "optB88-vdW": -0.72, "HSE06-D3(BJ)": -0.68, "ωB97M-V": -0.62, "spread": "0.21 eV (37%)"}, "vibrations": "calculated", "desorption": {"log10_prefactor_per_second_at_250_C": 15.8, "log10_rate_constant_per_second": {"r²SCAN+rVV10": [10.5, 11.6, 12.2], "rev-vdW-DF2": [11.0, 12.0, 12.6], "optB88-vdW": [8.5, 10.0, 10.9], "HSE06-D3(BJ)": [9.0, 10.3, 11.2], "ωB97M-V": [9.7, 10.9, 11.7], "spread": [2.5, 2.0, 1.7]}}}, "reactions": "None was found, of the sorts that are searched."}}, "inhibitor_layers": {"Ru(0001)": {"form": "a layer of C₄H₄S from thiophene, held by S–Ru and C–Ru bonds (thiophene → C₄H₄S*)", "molecules_in_the_cell": 4, "molecules_per_nm2": 2.5, "height_Å": 2.9, "bonds_to_the_face": {"C–Ru": {"for_each_molecule": 5.2, "mean_Å": 2.15}, "S–Ru": {"for_each_molecule": 2.2, "mean_Å": 2.39}}, "share_of_the_face_hidden_from_above": 0.8, "widest_opening_from_above_Å": 3.0, "widest_opening_with_one_missing_Å": 3.6, "energy_of_adding_the_first_eV": {"r²SCAN+rVV10": -4.26, "rev-vdW-DF2": -3.84, "optB88-vdW": -3.59, "spread": "0.67 eV (16%)"}, "notes_on_the_results": {"doubts": ["With one more molecule, other bonds changed as DFT relaxed it, so a denser layer of further products may form."]}}, "SiOCH": {"no_layer": "No layer was built, since by r²SCAN+rVV10 the whole molecule leaves within a second even at 100 °C, and no reaction that was found would leave a lasting product within an hour at 1 kPa and up to 400 °C."}}, "precursor_on_a_full_layer": {"Ru(0001)": {"cell": "1.57 nm², with 136 atoms in the slab and its layer, 2×2 k-points and a cutoff of 510 eV", "not_searched": ["No attack on the inhibitor was searched, since none of the usual sorts suits it and this precursor.", "The clean face's reaction Ru(EtCp)₂ → Ru(EtCp)* + EtCp* wasn't searched here."], "whole_molecule": {"held_by": "no bond or hydrogen bond, going by distances", "shortest_distances_Å": {"its H to the face's Ru": 2.56}, "height_of_its_Ru_above_the_undisturbed_layer's_highest_heavy_atom_Å": 2.9, "bader_charge_of_the_bound_molecule_e": -0.01, "binding_energy_eV": {"r²SCAN+rVV10": -1.03, "rev-vdW-DF2": -0.88, "optB88-vdW": -1.14, "spread": "0.26 eV (25%)"}, "vibrations": "estimated", "desorption": {"log10_prefactor_per_second_at_250_C": 18.2, "log10_rate_constant_per_second": {"r²SCAN+rVV10": [7.3, 9.4, 10.8], "rev-vdW-DF2": [9.1, 10.9, 12.1], "optB88-vdW": [6.0, 8.4, 9.9], "spread": [3.1, 2.5, 2.2]}}}, "fastest_reaction_by_r²SCAN+rVV10_at_250_C": {"equation": "Ru(EtCp)₂ → C₁₄H₁₇Ru* + H*, by C–H scission", "doubts": ["Some of these results are doubtful; see the notes after them."], "sort": "scission of one of its C–H bonds", "lengths_at_its_top_Å": {"C–H, parting": 1.63}, "barrier_eV": {"r²SCAN+rVV10": 1.03, "rev-vdW-DF2": 1.1, "optB88-vdW": 1.26, "spread": "0.23 eV (22%)"}, "top_eV": {"r²SCAN+rVV10": 0.0, "rev-vdW-DF2": 0.22, "optB88-vdW": 0.12, "spread": "0.22 eV"}, "reaction_energy_eV": {"r²SCAN+rVV10": -0.11, "rev-vdW-DF2": 0.13, "optB88-vdW": 0.01, "spread": "0.24 eV (218%)"}, "vibrations": "estimated", "log10_prefactor_per_second_at_250_C": 12.7, "notes_on_the_results": {"doubts": ["By r²SCAN+rVV10 at 250 °C its H could return within a second, so its rate holds only if that H is carried off."]}}, "log10_rate_of_the_fastest_reaction_per_site_per_second": {"r²SCAN+rVV10": [-0.2, -0.5, -0.7], "rev-vdW-DF2": [-2.9, -2.7, -2.5], "optB88-vdW": [-1.7, -1.7, -1.7], "spread": [2.7, 2.2, 1.8]}}}, "precursor_on_a_layer_with_one_molecule_missing": {"Ru(0001)": {"cell": "1.57 nm², with 127 atoms in the slab and its layer, 2×2 k-points and a cutoff of 510 eV", "not_searched": ["No further reaction was searched, since in the learned potential the precursor reacts freely with the face itself."], "whole_molecule": {"held_by": "no bond or hydrogen bond, going by distances", "shortest_distances_Å": {"its H to the face's Ru": 2.83}, "height_of_its_Ru_above_the_undisturbed_layer's_highest_heavy_atom_Å": 3.0, "bader_charge_of_the_bound_molecule_e": -0.06, "binding_energy_eV": {"r²SCAN+rVV10": -1.21, "rev-vdW-DF2": -1.02, "optB88-vdW": -1.29, "spread": "0.27 eV (22%)"}, "vibrations": "estimated", "desorption": {"log10_prefactor_per_second_at_250_C": 18.2, "log10_rate_constant_per_second": {"r²SCAN+rVV10": [5.1, 7.6, 9.3], "rev-vdW-DF2": [7.4, 9.5, 10.9], "optB88-vdW": [4.2, 6.9, 8.7], "spread": [3.2, 2.6, 2.2]}}}, "fastest_reaction_by_r²SCAN+rVV10_at_250_C": {"equation": "Ru(EtCp)₂ → C₁₄H₁₇Ru* + H*, by C–H scission", "doubts": ["Some of these results are doubtful; see the notes after them."], "sort": "scission of one of its C–H bonds", "lengths_at_its_top_Å": {"C–H, parting": 1.64}, "barrier_eV": {"r²SCAN+rVV10": 0.8, "rev-vdW-DF2": 0.88, "optB88-vdW": 1.03, "spread": "0.23 eV (29%)"}, "top_eV": {"r²SCAN+rVV10": -0.41, "rev-vdW-DF2": -0.14, "optB88-vdW": -0.26, "spread": "0.27 eV (66%)"}, "reaction_energy_eV": {"r²SCAN+rVV10": -0.85, "rev-vdW-DF2": -0.52, "optB88-vdW": -0.65, "spread": "0.33 eV (39%)"}, "vibrations": "estimated", "log10_prefactor_per_second_at_250_C": 12.9, "notes_on_the_results": {"doubts": ["By r²SCAN+rVV10 at 250 °C its H could return within a second, so its rate holds only if that H is carried off.", "Its saddle wasn't followed down to the reactants and the products."]}}, "log10_rate_of_the_fastest_reaction_per_site_per_second": {"r²SCAN+rVV10": [4.1, 3.6, 2.9], "rev-vdW-DF2": [1.7, 1.1, 0.7], "optB88-vdW": [2.9, 2.3, 1.7], "spread": [2.4, 2.5, 2.2]}}}, "comparison": {"about": "These are calculated steps on ideal slabs, and no forecast of whether or where a film grows, even where the methods agree. A rule that we built on such steps called 22 of 50 published cases of selective deposition rightly (44%), where always saying “no selectivity” gets 25. What follows comes from the same states as the rates above. The precursor's uptake is how often an empty site gains it for at least a second. Where the bound molecule stays that long, every collision is assumed to count, less any that a calculated saddle before that state turns back. Otherwise it's the collisions times the chance of its likeliest reaction that leaves its central atom there. It has a range where a product can fall back or carry that atom off, or where the whole molecule, if it ignored its neighbours, would fill most sites but leaves within a second, as the further step that uses that state up takes a second or no time. Where r²SCAN+rVV10 has a by-product leave within that second, its calculated exit is the further step, and gives no range. By our own criterion the inhibitor stays where a lone molecule takes the layer's form within 100 s at 100 Pa, and then can't return to the gas within a second. A form that loses an H to a metal, or an acidic one to a bare metallic nitride's N or a metal's adsorbed O (whose hop to the metal is assumed), stays instead unless it's over 0.2 eV uphill in free energy, with that H adsorbed or gone as H₂ at 0.1 Pa, and always where we lack the H's energy. The layer is then taken to be complete, unless heat removes one of its molecules, or takes one over the top of a scission on a metal (other than a β hydrogen's), within a second, which may only thin it, and the precursor then has no rate. Nor has it where a form that wouldn't last crosses such a top, or loses one of two fragments other than H, sooner than it returns to the gas. Otherwise, where no form stays the surface is taken to be clean, though a few molecules may still break there, and where only another form does, whose layer wasn't calculated, the precursor has no rate. A layer is full by our own cut-off on what a further molecule gains, and a missing molecule's site is as it was before the inhibitor came. Further bonds, cross-links and reactions of a molecule's leftover ligands are left out, and only a few sorts of loss were searched. A form that has given off a by-product is assumed not to return, though on a hydroxylated oxide it might, by taking a neighbouring OH's proton.", "the_inhibitor's_fate": {"Ru(0001)": {"note": "These leave out its decomposition, which has no calculated rate.", "r²SCAN+rVV10": ["stays unless it decomposes", "stays unless it decomposes", "stays unless it decomposes"], "rev-vdW-DF2": ["stays unless it decomposes", "stays unless it decomposes", "stays unless it decomposes"], "optB88-vdW": ["stays unless it decomposes", "stays unless it decomposes", "stays unless it decomposes, but may thin as its last molecule goes back"]}, "SiOCH": {"r²SCAN+rVV10": ["doesn't stay", "doesn't stay", "doesn't stay"], "rev-vdW-DF2": ["doesn't stay", "doesn't stay", "doesn't stay"], "optB88-vdW": ["doesn't stay", "doesn't stay", "doesn't stay"], "HSE06-D3(BJ)": ["doesn't stay", "doesn't stay", "doesn't stay"], "ωB97M-V": ["doesn't stay", "doesn't stay", "doesn't stay"]}}, "log10_of_the_precursor's_uptake_on_Ru(0001)_over_that_on_SiOCH": {"without the inhibitor": {"r²SCAN+rVV10": ["18.8 to 22.8", 18.6, 15.6], "rev-vdW-DF2": ["19.1 to 22.0", 17.8, 15.0], "optB88-vdW": ["14.4 to 18.1", 14.7, 12.4], "spread": [4.7, 3.9, 3.2]}}, "at_250_C": {"the inhibitor": "By r²SCAN+rVV10, on Ru(0001) the inhibitor stays unless it decomposes, and on SiOCH it doesn't stay. On Ru(0001) no rate is given for the layer's loss by heat or H₂. The film's own surface is like Ru(0001), so in this model further doses of the inhibitor would fare on the film as they do there.", "without the inhibitor": "By r²SCAN+rVV10, on Ru(0001) the precursor binds by 3.2 eV and stays, and is assumed to be taken up at every collision, which is an upper limit, as any barrier on its way in is left out. On Ru(0001) its bound state already has a bond far longer than in the gas, and so is partly reacted. On SiOCH the precursor is taken up by reacting (O–H* + Ru(EtCp)₂ → O–Ru(EtCp)* + EtCpH), at under 10^-10 s⁻¹. On SiOCH part of that reaction's way has no calculated top, so the rate may be too high. Its calculated uptake is at least tenfold faster on Ru(0001) by all 3 methods."}}, "run_times": {"about": "Measured hours of all the calculations that this pair draws on, most of which other records share. A card is a GPU.", "programs": ["dft", "dft", "PET-MAD-S 1.6.0", "simple-dftd3 1.7"], "r²SCAN+rVV10": {"core_hours": 1098.68, "card_hours": 0.3}, "rev-vdW-DF2": {"core_hours": 93.29}, "optB88-vdW": {"core_hours": 116.46}, "HSE06-D3(BJ)": {"core_hours": 1.69, "card_hours": 0.03}, "ωB97M-V": {"core_hours": 5.03, "card_hours": 0.09}, "searches, and other runs": {"core_hours": 267.2, "card_hours": 0.13}}}